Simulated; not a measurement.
{"formula": "CuCd(SeO3)2", "space_group": "P2_1/c", "property": "the gap and the moments in a hybrid functional", "method": {"name": "a hybrid functional, starting from the crystal as relaxed in r²SCAN", "program": "dft", "settings": {"hybrid": "r2SCAN0"}, "run_in": "r²SCAN0", "as_run": ["The DFT code calculated the crystal as relaxed in r²SCAN, with no atom moved and in its magnetic order, in r²SCAN0, which has 25% exact exchange at every range, with the rest of exchange and correlation from r²SCAN."], "in_general": "Bands and any moments are made self-consistent in the hybrid from the ground state's magnetic order, with atoms held and without spin–orbit coupling. The less a crystal screens, the more exact exchange it needs. In our tests against 125 nonmagnetic solids' measured gaps, HSE06 was mostly nearer where PBE0 gave under 5 eV, which averaged 0.5 too wide. PBE0 was nearer above. Beyond 6.5 eV both fell short. The DFT code gives the levels and the moments, and our own scripts find the band edges among them."}, "notes": ["The DFT code calculated the crystal as relaxed in r²SCAN, with no atom moved and in its magnetic order, in r²SCAN0, which has 25% exact exchange at every range, with the rest of exchange and correlation from r²SCAN."], "structure": {"cell": {"a": 7.495, "b": 10.497, "c": 7.285, "beta": 93.77}, "sites": [["Cu", "4e", 0.1842, 0.0837, 0.4755], ["Cd", "4e", 0.241, 0.0466, 0.0173], ["Se", "4e", 0.0657, 0.7217, 0.7471], ["Se", "4e", 0.4437, 0.6044, 0.1962], ["O", "4e", 0.0417, 0.6244, 0.9314], ["O", "4e", 0.0422, 0.6135, 0.5718], ["O", "4e", 0.141, 0.2063, 0.2726], ["O", "4e", 0.2842, 0.0134, 0.7101], ["O", "4e", 0.3678, 0.012, 0.3315], ["O", "4e", 0.4797, 0.633, 0.4236]], "relaxed_in": "r²SCAN", "starting_structure": "a measured one from the Crystallography Open Database"}, "values": {"band_gap_by_r²SCAN0_in_eV": 5.43}, "notes_on_the_results": {"notes": ["Band gap (r²SCAN0): 5.43 eV, direct. That is in the zone of the magnetic cell, which is twice as large as the crystal's primitive cell and folds its bands. r²SCAN's own gap is 1.74 eV, and direct.", "Moments in r²SCAN0: Cu 0.79 (0.68 before) μB, with a net moment of 0.00 μB per formula unit."]}, "run_times": {"this_calculation": ["r²SCAN0 single point with band energies (80 atoms, 4 k-points, bands at 1 k-point, spin-polarised): 2.0 min on 32 vCPUs (AMD EPYC)."]}}